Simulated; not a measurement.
{"formula": "Li3GdSb2", "space_group": "P-3m1", "property": "magnetic ground state among collinear orders", "method": {"name": "r²SCAN", "program": "dft", "known_error": "On compounds whose moments are Gd's in our tests, it told rightly whether a magnet has a net moment or is an antiferromagnet in 74 of 88, and gave a net moment to 14 of the 68 antiferromagnets. Its competing phases and elements may have used any of our builds. Put on one zero, their energies agreed within 0.13 meV per atom in nine of ten, but about one magnetic run in fifty ended in another state."}, "notes": ["The moments are spins alone, and a site's is that within a sphere whose radius is about 0.4 of its atom's shortest bond.", "The values with spin–orbit coupling rest on a further run, with no atom moved and the spins started along c. All the others leave it out.", "With spin–orbit coupling a gap in r²SCAN is usually too narrow, so it needn't be nearer the real one than the gap without."], "caution": "Some of these results are doubtful; see the notes after them.", "structure": {"cell": {"a": 4.551, "c": 7.237}, "sites": [["Li", "1a", 0, 0, 0], ["Li", "2d", "1/3", "2/3", 0.1466], ["Gd", "1b", 0, 0, 0.5], ["Sb", "2d", "1/3", "2/3", 0.7503]], "relaxed_in": "r²SCAN", "starting_structure": "a calculated one, made by putting other elements into a structure from the Materials Project or the Crystallography Open Database and relaxing it with the learned potential PET-OMat"}, "values": {"magnetic_order": "antiferromagnetic", "kind_of_order_is_decided_in_this_method": true, "net_moment_μB_per_formula_unit": 0.0, "site_moments_μB": {"Gd": [7.07, -7.07]}, "with_spin_orbit": {"sizes_of_spin_moments_μB": {"Gd": 7.04}}, "without_it_on_the_same_k_points": {"sizes_of_spin_moments_μB": {"Gd": 7.06}}, "list_of_orders": [{"order": "the ground state's order (spins opposed in 2/3 of the Gd–Gd pairs at 4.55 Å and none at 7.24 Å)", "energy_meV_per_magnetic_atom": -1.0}, {"order": "spins opposed in none of the Gd–Gd pairs at 4.55 Å and all at 7.24 Å", "energy_meV_per_magnetic_atom": -0.6}, {"order": "spins opposed in 2/3 of the Gd–Gd pairs at 4.55 Å and all at 7.24 Å", "energy_meV_per_magnetic_atom": -0.4}, {"order": "parallel spins", "energy_meV_per_magnetic_atom": 0}]}, "ground_state": {"method": "r²SCAN", "program": "dft", "energy_above_hull_meV_per_atom": 0}, "notes_on_the_results": {"notes": ["By their coarse meshes of k-points, the list's energies can be several meV off.", "Spins are opposed in 2/3 of the Gd–Gd pairs at 4.55 Å. The spins form alternating (100) layers, 3.9 Å apart.", "This is the lowest state found from four collinear starts. The list's distances and energies, per Gd, are from rougher runs with fewer k-points, on the structure relaxed from parallel spins. With the full k-points, and relaxed only where that promised a gain, this state lies 1.2 meV per Gd below parallel spins. Relaxing this order promised next to no gain, so its structure is the one to which the parallel start relaxed.", "In r²SCAN, a gap as narrow as this crystal's is often half the real one, or less."]}}